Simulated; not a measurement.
{"formula": "Sr2Pd4Sb3As", "space_group": "P-4m2", "property": "optical response and colour of a metal", "method": {"name": "r²SCAN", "program": "dft", "known_error": "In our tests on 21 metals, its reflectance near 633 nm missed the measured one by 4 percentage points in the median, but by 19 to 28 in copper, TiN and AuAl₂, and in an earlier test by 38 in VN."}, "notes": ["The spectrum is that of independent particles, without local fields or spin–orbit coupling. The free electrons' damping isn't calculated, but taken as 0.1 eV. The transitions between bands are smeared by 0.1 eV, and their lifetimes, which would smooth peaks and dips, are left out.", "A reflectance is a flat surface's at normal incidence, and the colour is that of its mirror reflection in daylight. They and ε are means over polarisations. The film is free-standing and has that mean ε, and the sunlight is AM1.5G. The sphere is far smaller than the wavelength, and a value for a range is a mean over photon energy. The dip is the lowest clear local minimum from 390 to 750 nm, and its place is only rough.", "The lowest plasmon is taken as the first energy at which ε₁ rises through zero with an ε₂ under 2, or under 5 if that zero is sharp. The strongest peak of energy loss can lie far higher. Over 8 eV ε₁ often grazes zero, so the plasmon can be many eV wide, and another zero could have counted. Its energy hasn't been tested against measurement."], "structure": {"cell": {"a": 4.637, "c": 10.539}, "sites": [["Sr", "2g", 0, 0.5, 0.2516], ["Pd", "1a", 0, 0, 0], ["Pd", "1b", 0.5, 0.5, 0], ["Pd", "2g", 0, 0.5, 0.6191], ["Sb", "1c", 0.5, 0.5, 0.5], ["Sb", "2g", 0, 0.5, 0.8698], ["As", "1d", 0, 0, 0.5]], "relaxed_in": "r²SCAN", "starting_structure": "a calculated one from the Alexandria database"}, "values": {"unscreened_plasma_energy_of_free_electrons_eV": 4.03, "least_unscreened_plasma_energy_over_polarisations_eV": 2.34, "polarisation_of_plasmon_and_onset": "across c", "lowest_plasmon_eV": 13.71, "interband_onset_eV": null, "reflectance_percent": {"450 nm": 24, "550 nm": 56, "633 nm": 64, "650 nm": 65}, "permittivity_at_633_nm": {"ε1": -7.3, "ε2": 8.0}, "dip_in_reflectance": {"wavelength_nm": 430, "reflectance_percent": 22}, "interband_ε2": {"0.5 eV": 86, "0.75 eV": 51, "1 eV": 33, "1.25 eV": 25, "1.5 eV": 13, "2 eV": 7.5, "3 eV": 4.9, "5 eV": 7.1}, "plasmonic_quality_−ε1/ε2_at_633_nm": 0.91, "colour_CIELAB": {"L*": 78, "a*": 0, "b*": 34, "C*": 34}, "sunlight_absorbed_by_an_opaque_piece_percent": 38, "daylight_through_a_10_nm_film_percent": 54, "width_of_hyperbolic_range_eV": 0.0, "absorption_of_a_small_sphere_in_water_um2_per_um3": {"400 to 700 nm": 33, "700 to 1350 nm": 5.5}, "mean_interband_ε2_from_800_to_2500_nm": 39}, "ground_state": {"method": "r²SCAN", "program": "dft", "energy_above_hull_meV_per_atom": 12, "magnetic_order": "none"}, "notes_on_the_results": {"notes": ["The free electrons' plasma energy is 4.03 eV (4.7 across c and 2.3 along c). The plasmon is given for light polarised across c, where the crystal conducts best. That polarisation's ε₁ first rises through zero at 2.53 eV, but with an ε₂ of 4.4 that is too damped to count as a plasmon. With such a loss a zero counts only if its width is under a fifth of its energy, and this one's width is 0.87 eV. The lowest zero that is sharp, or has little loss, is the plasmon at 13.71 eV. By axis, the lowest plasmons are: none under 8 eV (a zero at 2.53 eV is too damped) across c and 2.75 eV (a zero at 0.30 eV is too damped) along c.", "Up to 8 eV, the mean ε₂ of the transitions between bands has a local peak of 8.1 at 3.6 eV. For light polarised across c, the ε₂ of the transitions between bands is already over 1 at 0.3 eV, the lowest energy that is looked at, so no onset is given. A clear window, in which it stays under 1 just above the plasmon, is looked for only where the plasmon lies under 5 eV.", "At 633 nm, depending on the polarisation, it reflects 65% across c and 61% along c, a contrast of 4 points.", "Between 0.5 and 5 eV, a small sphere of it in water absorbs with its most prominent peak at 2.36 eV, where its cross-section for each volume is 54 μm² per μm³ and ε is −2.5 + 4.2i for the polarisation that absorbs most. The sphere's plasmon needs ε₁ near −3.5 and a small ε₂.", "From 6.42 eV to 7.50 eV, ε₁ is negative for one polarisation and positive for another, and that is the widest of several such stretches. But to count as hyperbolic it has to be larger in size than ε₂ in both, and no such range is 0.05 eV wide. Within that stretch it comes nearest at 7.41 eV, where ε is −0.53 + 5.3i across c and 0.51 + 5.5i along c."]}, "run_times": {"this_property": ["r²SCAN single point with independent-particle optics (10 atoms, 256 k-points, 128-point k-mesh for the optics, 172 bands, k·p interpolation between the k-points): 2.4 min on 4 vCPUs (AMD EPYC)."]}}